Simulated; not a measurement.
{"formula": "C14H8N2", "space_group": "P2_1/c", "property": "orbital make-up of the electronic states", "method": {"name": "r²SCAN+rVV10, with Löwdin's projections of the states", "program": "our DFT code", "known_error": "In our tests on 61 crystals, our DFT code and VASP agreed within 0.05 eV on a centre and 1 point on a share nine times in ten, but another choice of orbitals often changes a share by 10 to 60% of itself, and typically moves a centre by 0.1 eV, or by 0.3 for an early metal's d and 0.7 for a metal's p."}, "notes": ["Our DFT code projects the states on free atoms' orbitals, made orthogonal by Löwdin's method, and our own script averages over energy, so counts and shares are approximate.", "A shell's centre is the mean energy of the middle 80% of its filled states, over all its element's atoms, and its marks are the means around their 10% and 90% points. Its count includes its share of the bonds, so a formally empty shell has one too.", "Energies are from the valence-band top, and states are counted down to −12 eV. A shell may have gaps between its marks, so its centre is a mean and needn't be a level. Weight in a distant band can pull a mark far out, and the centre too.", "The shares of the highest filled and the lowest empty state are means over any states that are degenerate with them. Those within 0.3 eV can differ, since a flatter band nearby can outweigh that state.", "The rest of the states lies in shells that aren't named, such as most elements' outer s, or in no orbital, as between the atoms.", "The remaining notes are on the crystal's structure and ground state.", "In a crystal of molecules, the gap in r²SCAN+rVV10 was typically 35 to 45% narrower than by G₀W₀ in our tests."], "caution": "Some of these results are doubtful; see the notes after them.", "values": {"filled_shells": {"C 2p": {"electrons_per_atom": 2.7, "centre_eV": -5.24, "lower_mark_eV": -9.8, "upper_mark_eV": -1.3}, "H 1s": {"electrons_per_atom": 0.7, "centre_eV": -6.22, "lower_mark_eV": -10.2, "upper_mark_eV": -3.3}, "N 2p": {"electrons_per_atom": 3.6, "centre_eV": -3.73, "lower_mark_eV": -9.5, "upper_mark_eV": -1.0}}, "shares_within_0.3_eV_of_the_valence_band_top_percent": {"C 2p": 98, "N 2p": 1, "the rest": 1}, "shares_within_0.3_eV_of_the_conduction_band_bottom_percent": {"C 2p": 95, "N 2p": 2, "the rest": 3}, "shares_of_the_highest_filled_state_percent": {"C 2p": 99}, "shares_of_the_lowest_empty_state_percent": {"C 2p": 95, "N 2p": 2, "the rest": 3}}, "structure": {"cell": {"a": 3.688, "b": 7.965, "c": 15.222, "beta": 93.38}, "sites": [["C", "4e", 0.0411, 0.0421, 0.0401], ["C", "4e", 0.047, 0.7139, 0.4514], ["C", "4e", 0.0417, 0.2108, 0.6302], ["C", "4e", 0.212, 0.5447, 0.6121], ["C", "4e", 0.2188, 0.7008, 0.0252], ["C", "4e", 0.289, 0.047, 0.1894], ["C", "4e", 0.2987, 0.7183, 0.6027], ["H", "4e", 0.0235, 0.5791, 0.8597], ["H", "4e", 0.2841, 0.5689, 0.0183], ["H", "4e", 0.4276, 0.5154, 0.7454], ["H", "4e", 0.4335, 0.7187, 0.1588], ["N", "4e", 0.2054, 0.2088, 0.1984]], "relaxed_in": "r²SCAN+rVV10", "starting_structure": "a measured one from the Crystallography Open Database"}, "ground_state": {"method": "r²SCAN+rVV10", "program": "our DFT code", "energy_above_hull_meV_per_atom": 190, "magnetic_order": "none"}, "notes_on_the_results": {"notes": ["What a shell has below the lowest energy that is counted, as in the 2s bands of N, O and F, is left out, so its count can be short. That limit may run through a band here, so the marks and centres of H 1s may depend on it.", "The remaining notes are on the crystal's structure and ground state.", "Its volume ends 5% smaller than in the measured structure from which it began. The calculation leaves out thermal and zero-point expansion."]}, "run_times": {"this_property": ["Our DFT code, r²SCAN+rVV10 single point with density of states (48 atoms, 84 k-points, 420-point k-mesh for the density of states): 66 s on 16 vCPUs (AMD EPYC)."]}}